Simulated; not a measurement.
{"formula": "KHfS2F", "space_group": "P2_1/m", "property": "point defect", "of": {"defect": "Pm on K's site"}, "method": {"name": "DD-RSH-CAM supercell at one k-point, with the atoms held where r²SCAN left them after a search in PBEsol, and corrected for its size, with the 4f electrons of Pm held in the core, as many as Pm³⁺ has", "program": "VASP 6.6.1, with our DFT code for the band gap and the permittivities, and pydefect 0.10.1 for the correction", "known_error": "This sort of defect wasn't checked systematically, but donors' levels deeper than 0.1 eV were 0.4 eV from measured ones on average, and anion vacancies' 0.2 eV; any level at which the 4f shell of Pm gains or loses an electron is missing, and so is any charge that needs one."}, "notes": ["Charges from +2 to 0 were calculated, in a supercell of 50 atoms whose images lie 10.3 Å apart. There, at one mean-value k-point, away from Γ, VASP relaxed ten defect structures with PBEsol, and then, with r²SCAN, the best at each charge that the defect held. A relaxation stops, often at its first step in the second functional, once it is predicted to gain under 4 meV more in the first or 8 meV in the second, and that gain is counted. One that runs out of steps may have up to 50 meV left. The size correction (after Kumagai and Oba) uses a static permittivity of 6 to 27 by axis.", "The remaining notes are on the crystal's structure and ground state.", "The gap in r²SCAN is typically 20 to 30% too narrow, by our tests."], "caution": "Some of these results are doubtful; see the notes after them.", "structure": {"cell": {"a": 7.565, "b": 3.702, "c": 8.61, "beta": 107.87}, "sites": [["K", "2e", 0.203, 0.25, 0.3039], ["Hf", "2e", 0.3259, 0.25, 0.8231], ["S", "2e", 0.657, 0.25, 0.3662], ["S", "2e", 0.6822, 0.25, 0.9657], ["F", "2e", 0.0506, 0.25, 0.7591]], "relaxed_in": "r²SCAN", "starting_structure": "a guess, made by putting other elements into another crystal's structure, and relaxing or resizing it with learned potentials"}, "values": {"stable_charges": null, "transition_levels": null}, "ground_state": {"method": "r²SCAN", "program": "our DFT code", "energy_above_hull_meV_per_atom": 0, "magnetic_order": "none"}, "notes_on_the_results": {"notes": ["VASP then ran DD-RSH-CAM on two of the defect's structures and on the perfect cell, with the atoms held. Those are the states that were stable in r²SCAN or might become so, and the hybrid hasn't tested any other charge. The valence-band top is the perfect cell's highest level, moved by r²SCAN's step from its k-point to the true top, and the gap of 3.7 eV is DD-RSH-CAM's by our DFT code. These values leave out spin–orbit coupling, which hardly changes the ground state's gap. DD-RSH-CAM's share of exact exchange falls from 100% at short range to 24% at long range, which is the inverse of the crystal's electronic permittivity, and is half way between at 0.4 Å. Where a band edge is made of d levels whose shell isn't full, DD-RSH-CAM's gap can be far too wide: by 1 to 3 eV in the monoxides from MnO to NiO (Liu et al., 2020, J. Phys.: Condens. Matter 32, 015502). In our tests it is 0.7 eV too wide in TiO₂, whose shell is empty, and in LiCoO₂, whose cobalt has no moment, it is 6.5 eV where HSE06 gives 4.2.", "Its levels in DD-RSH-CAM aren't settled, since at a charge of +1 a carrier has a wide orbital, which in so small a cell gains up to 0.4 eV too much by exchange with itself.", "Counting from the valence-band top, the study from r²SCAN's energies, in HSE06's gap of 2.7 eV, has (+2/+1) at 1.97 eV; (+1/0) not settled. That puts (+2/+1) 0.78 eV below HSE06's conduction-band bottom. That study's energy at a charge of +1 isn't plain r²SCAN's, whose self-interaction tends to spread a carrier. The trapped electron's energy is taken from its orbital, as calculated in the same structure without that carrier. Not all of that study's levels are settled.", "These further numbers aren't settled. By DD-RSH-CAM's own states, at +2 and +1, (+2/+1) lies 0.79 eV below the conduction-band bottom. The energy of so spread an electron depends on the cell. At its one k-point, the perfect crystal's lowest empty level lies 0.15 eV above the conduction-band bottom, and the electron gains up to 0.41 eV by exchange with itself."]}, "run_times": {"this_property": ["Our DFT code, r²SCAN DFPT permittivity and Born charges with their ground state (10 atoms, 72 k-points, further k-points of its own for the field's response): 34 s on 16 vCPUs (AMD EPYC).", "Our DFT code, RPA@r²SCAN dielectric matrix at one q-point with its ground state (10 atoms, 3 k-points, 957 empty bands, 150 eV screening cutoff): 10 s on 16 vCPUs (AMD EPYC).", "Our DFT code, DD-RSH-CAM single point (10 atoms, 48 k-points): 2.0 min on 16 vCPUs (Intel Xeon).", "Our DFT code, DD-RSH-CAM's screened stand-in single point with band energies (10 atoms, 48 k-points, bands at 2 k-points): 1.8 min on 16 vCPUs (Intel Xeon).", "Our DFT code, r²SCAN single point (10 atoms, 36 k-points): 15 s on 4 vCPUs (Intel Xeon).", "Our DFT code, HSE06 single point with band energies (10 atoms, 48 k-points, bands at 2 k-points): 1.9 min on 16 vCPUs (Intel Xeon).", "Our DFT code, r²SCAN single point with band energies (10 atoms, 80 k-points, bands at 4 k-points): 20 s on 4 vCPUs (Intel Xeon).", "Our DFT code, r²SCAN DFPT Γ-point phonons, permittivity and Born charges with their ground state (10 atoms, 72 k-points, further k-points of its own for the field's response): 42 s on 16 vCPUs (AMD EPYC).", "pydefect, finite-size charge corrections, 19 runs: 2 to 3 s each on 4 vCPUs, summing to 46 s.", "Its runs, timed or not, include those on the perfect crystal, and the semilocal search for the defect's structures."]}}